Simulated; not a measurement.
{"series": "N_S in monolayer WS₂", "what_changes": "the biaxial strain", "about": "These values are gathered from the members' own records, and the series may have further members that aren't given here. A pair of members is compared in the methods that have both. The methods disagree on it if two put it in opposite orders, each by more than any stated margin, and it's otherwise too close to tell if one is within that margin. Signs are counted likewise. A percentage is null where the mean size is within the margin. Agreement between methods doesn't show that they're right.", "quantities": [{"quantity": "the neutral defect's formation energy, with every element from its own phase, in eV", "methods_and_checks": ["Plane-wave DFT, of single defects or pairs in free-standing monolayers, in cells of 72 to 252 sites at Γ, with no spin–orbit coupling. Each charge's lowest shape and spin was searched for, and charged cells are corrected to a lone defect. HSE06, r²SCAN+rVV10 and rev-vdW-DF2 are relaxed on their own lattices. The screened hybrid, whose exact exchange follows the sheet's screening, is a single point on HSE06's structure. X_Y is X on a site of Y, v a vacancy, ad an adatom and i an interstitial. The levels missed their lab check, by about 15% of the gap against 12 that were measured on substrates, and ordered those no better than chance. HSE06's type of doping was right in 24 of 26 cases. No formation energy was checked against a measurement."], "members": [{"member": "-2%", "HSE06": 1.93, "r²SCAN+rVV10": 1.54, "rev-vdW-DF2": 1.51}, {"member": "0%", "HSE06": 2.07, "r²SCAN+rVV10": 1.68, "rev-vdW-DF2": 1.62}, {"member": "+2%", "HSE06": 2.19, "r²SCAN+rVV10": 1.8, "rev-vdW-DF2": 1.72}, {"member": "+4%", "HSE06": 2.31, "r²SCAN+rVV10": 1.91, "rev-vdW-DF2": 1.81}], "agreement": {"margin": 0.1, "all methods": {"on_each_member's_sign": {"agree": 4, "disagree": 0}, "on_each_pair's_order": {"agree": 4, "disagree": 0, "too_close_to_tell": 2}}, "r²SCAN+rVV10 against HSE06": {"on_each_member's_sign": {"agree": 4, "disagree": 0}, "on_each_pair's_order": {"agree": 6, "disagree": 0}, "mean_difference": -0.392, "mean_absolute_difference_as_percent_of_the_mean_size": 18.5, "mean_absolute_difference_in_changes_between_members_as_percent_of_their_mean_size": 2.4}, "rev-vdW-DF2 against HSE06": {"on_each_member's_sign": {"agree": 4, "disagree": 0}, "on_each_pair's_order": {"agree": 4, "disagree": 0, "too_close_to_tell": 2}, "mean_difference": -0.46, "mean_absolute_difference_as_percent_of_the_mean_size": 21.6, "mean_absolute_difference_in_changes_between_members_as_percent_of_their_mean_size": 20.6}}}, {"quantity": "the (+1/0) level, in eV above the middle of each method's own gap", "methods_and_checks": ["Plane-wave DFT, of single defects or pairs in free-standing monolayers, in cells of 72 to 252 sites at Γ, with no spin–orbit coupling. Each charge's lowest shape and spin was searched for, and charged cells are corrected to a lone defect. HSE06, r²SCAN+rVV10 and rev-vdW-DF2 are relaxed on their own lattices. The screened hybrid, whose exact exchange follows the sheet's screening, is a single point on HSE06's structure. X_Y is X on a site of Y, v a vacancy, ad an adatom and i an interstitial. The levels missed their lab check, by about 15% of the gap against 12 that were measured on substrates, and ordered those no better than chance. HSE06's type of doping was right in 24 of 26 cases. No formation energy was checked against a measurement."], "members": [{"member": "-2%", "note": "HSE06's gap is 2.55 eV. At the charge +1 the carrier is lower when spread over the cell in HSE06, where a higher state that holds it is counted.", "HSE06": -1.59, "screened hybrid": -1.54, "r²SCAN+rVV10": -1.42, "rev-vdW-DF2": -1.32}, {"member": "0%", "note": "HSE06's gap is 2.36 eV.", "HSE06": -1.3, "screened hybrid": -1.25, "r²SCAN+rVV10": -1.13, "rev-vdW-DF2": -1.12}, {"member": "+2%", "note": "HSE06's gap is 1.87 eV.", "HSE06": -1.02, "screened hybrid": -0.99, "r²SCAN+rVV10": -0.89, "rev-vdW-DF2": -0.86}, {"member": "+4%", "note": "HSE06's gap is 1.38 eV.", "HSE06": -0.8, "screened hybrid": -0.76, "r²SCAN+rVV10": -0.67, "rev-vdW-DF2": -0.66}], "agreement": {"margin": 0.1, "all methods": {"on_each_member's_sign": {"agree": 4, "disagree": 0}, "on_each_pair's_order": {"agree": 6, "disagree": 0}}, "screened hybrid against HSE06": {"on_each_member's_sign": {"agree": 4, "disagree": 0}, "on_each_pair's_order": {"agree": 6, "disagree": 0}, "mean_difference": 0.0425, "mean_absolute_difference_as_percent_of_the_mean_size": 3.6, "mean_absolute_difference_in_changes_between_members_as_percent_of_their_mean_size": 2.6}, "r²SCAN+rVV10 against HSE06": {"on_each_member's_sign": {"agree": 4, "disagree": 0}, "on_each_pair's_order": {"agree": 6, "disagree": 0}, "mean_difference": 0.15, "mean_absolute_difference_as_percent_of_the_mean_size": 12.7, "mean_absolute_difference_in_changes_between_members_as_percent_of_their_mean_size": 6.0}, "rev-vdW-DF2 against HSE06": {"on_each_member's_sign": {"agree": 4, "disagree": 0}, "on_each_pair's_order": {"agree": 6, "disagree": 0}, "mean_difference": 0.188, "mean_absolute_difference_as_percent_of_the_mean_size": 15.9, "mean_absolute_difference_in_changes_between_members_as_percent_of_their_mean_size": 15.5}}}, {"quantity": "the (0/-1) level, in eV above the middle of each method's own gap", "methods_and_checks": ["Plane-wave DFT, of single defects or pairs in free-standing monolayers, in cells of 72 to 252 sites at Γ, with no spin–orbit coupling. Each charge's lowest shape and spin was searched for, and charged cells are corrected to a lone defect. HSE06, r²SCAN+rVV10 and rev-vdW-DF2 are relaxed on their own lattices. The screened hybrid, whose exact exchange follows the sheet's screening, is a single point on HSE06's structure. X_Y is X on a site of Y, v a vacancy, ad an adatom and i an interstitial. The levels missed their lab check, by about 15% of the gap against 12 that were measured on substrates, and ordered those no better than chance. HSE06's type of doping was right in 24 of 26 cases. No formation energy was checked against a measurement."], "members": [{"member": "-2%", "note": "HSE06's gap is 2.55 eV.", "HSE06": -0.35, "screened hybrid": -0.33, "r²SCAN+rVV10": -0.27, "rev-vdW-DF2": -0.24}, {"member": "0%", "note": "HSE06's gap is 2.36 eV.", "HSE06": -0.16, "screened hybrid": -0.14, "r²SCAN+rVV10": -0.1, "rev-vdW-DF2": -0.12}, {"member": "+2%", "note": "HSE06's gap is 1.87 eV.", "HSE06": 0.0, "screened hybrid": 0.02, "r²SCAN+rVV10": 0.04, "rev-vdW-DF2": 0.05}, {"member": "+4%", "note": "HSE06's gap is 1.38 eV.", "HSE06": 0.12, "screened hybrid": 0.14, "r²SCAN+rVV10": 0.17, "rev-vdW-DF2": 0.17}], "agreement": {"margin": 0.1, "all methods": {"on_each_member's_sign": {"agree": 2, "disagree": 0, "too_close_to_tell": 2}, "on_each_pair's_order": {"agree": 6, "disagree": 0}}, "screened hybrid against HSE06": {"on_each_member's_sign": {"agree": 3, "disagree": 0, "too_close_to_tell": 1}, "on_each_pair's_order": {"agree": 6, "disagree": 0}, "mean_difference": 0.02, "mean_absolute_difference_as_percent_of_the_mean_size": 12.7, "mean_absolute_difference_in_changes_between_members_as_percent_of_their_mean_size": 0.0}, "r²SCAN+rVV10 against HSE06": {"on_each_member's_sign": {"agree": 2, "disagree": 0, "too_close_to_tell": 2}, "on_each_pair's_order": {"agree": 6, "disagree": 0}, "mean_difference": 0.0575, "mean_absolute_difference_as_percent_of_the_mean_size": 36.5, "mean_absolute_difference_in_changes_between_members_as_percent_of_their_mean_size": 8.3}, "rev-vdW-DF2 against HSE06": {"on_each_member's_sign": {"agree": 3, "disagree": 0, "too_close_to_tell": 1}, "on_each_pair's_order": {"agree": 6, "disagree": 0}, "mean_difference": 0.0625, "mean_absolute_difference_as_percent_of_the_mean_size": 39.7, "mean_absolute_difference_in_changes_between_members_as_percent_of_their_mean_size": 13.4}}}]}